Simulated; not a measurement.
{"formula": "ScCuZn2", "space_group": "Fm-3m", "property": "plasma frequency and Fermi velocity", "method": {"name": "r²SCAN", "program": "The DFT code and BoltzTraP2 26.3.1", "known_error": "In our tests on 28 metals, its plasma frequencies missed the measured ones by 13% in the median and were mostly too high, most of all in the magnets Fe and FeSn, at 1.7 and 2.6 times the measured."}, "notes": ["BoltzTraP2 interpolated the bands from 120 irreducible k-points. The sums over the Fermi surface are at 300 K, without spin–orbit coupling. The plasma frequency is Drude's, unscreened. All electrons are taken to have one mean free path λ, which isn't calculated. Correlations that make electrons heavier are left out."], "values": {"plasma_frequency_eV": 4.93, "rms_fermi_velocity_1e5_m_per_s": 6.21, "resistivity_times_mean_free_path_1e-16_ohm_m2": 13.4}, "structure": {"cell": {"a": 6.199}, "sites": [["Sc", "4a", 0, 0, 0], ["Cu", "4b", 0.5, 0.5, 0.5], ["Zn", "8c", 0.25, 0.25, 0.25]], "relaxed_in": "r²SCAN", "starting_structure": "a calculated one from the Materials Project"}, "ground_state": {"method": "r²SCAN", "program": "dft", "energy_above_hull_meV_per_atom": 59, "magnetic_order": "none"}, "notes_on_the_results": {"notes": ["On their own k-mesh, these sums have 0.36 states per eV and atom at the Fermi level.", "The remaining notes are on the crystal's structure and ground state.", "Another structure of this formula, one from Alexandria in space group Cmcm, lies 42 meV per atom below the crystal."]}, "run_times": {"this_property": ["r²SCAN single point with band energies, 3 runs (4 atoms, 9×9×9 k-mesh): from 5 s (bands at 56 k-points) to 14 s (bands at 320 k-points) on 4 vCPUs (Intel Xeon), summing to 26 s.", "BoltzTraP2, band interpolation and Boltzmann transport, 2 runs (4 atoms, 4 bands): 7 s (56 irreducible k-points) and 7 s (120 irreducible k-points) on 4 vCPUs (AMD EPYC).", "Together these used 2.7 vCPU-minutes."]}}